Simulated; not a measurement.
{"formula": "C12H17NO3", "space_group": "P-1", "property": "orbital make-up of the electronic states", "method": {"name": "r²SCAN+rVV10, with Löwdin's projections of the states", "program": "our DFT code", "known_error": "In our tests on 61 crystals, our DFT code and VASP agreed within 0.05 eV on a centre and 1 point on a share nine times in ten, but another choice of orbitals often changes a share by 10 to 60% of itself, and typically moves a centre by 0.1 eV, or by 0.3 for an early metal's d and 0.7 for a metal's p."}, "notes": ["Our DFT code projects the states on free atoms' orbitals, made orthogonal by Löwdin's method, and our own script averages over energy, so counts and shares are approximate.", "A shell's centre is the mean energy of the middle 80% of its filled states, over all its element's atoms, and its marks are the means around their 10% and 90% points. Its count includes its share of the bonds, so a formally empty shell has one too.", "Energies are from the valence-band top, and states are counted down to −12 eV. A shell may have gaps between its marks, so its centre is a mean and needn't be a level. Weight in a distant band can pull a mark far out, and the centre too.", "The shares of the highest filled and the lowest empty state are means over any states that are degenerate with them. Those within 0.3 eV can differ, since a flatter band nearby can outweigh that state.", "The rest of the states lies in shells that aren't named, such as most elements' outer s, or in no orbital, as between the atoms.", "The remaining notes are on the crystal's structure and ground state.", "In a crystal of molecules, the gap in r²SCAN+rVV10 was typically 35 to 45% narrower than by G₀W₀ in our tests."], "caution": "Some of these results are doubtful; see the notes after them.", "values": {"filled_shells": {"C 2p": {"electrons_per_atom": 2.8, "centre_eV": -4.87, "lower_mark_eV": -8.7, "upper_mark_eV": -1.5}, "H 1s": {"electrons_per_atom": 0.7, "centre_eV": -5.25, "lower_mark_eV": -9.5, "upper_mark_eV": -3.0}, "O 2p": {"electrons_per_atom": 4.5, "centre_eV": -4.5, "lower_mark_eV": -8.7, "upper_mark_eV": -1.3}, "N 2p": {"electrons_per_atom": 3.2, "centre_eV": -4.59, "lower_mark_eV": -10.3, "upper_mark_eV": -0.6}}, "shares_within_0.3_eV_of_the_valence_band_top_percent": {"C 2p": 73, "O 2p": 24, "H 1s": 1, "N 2p": 1, "the rest": 1}, "shares_within_0.3_eV_of_the_conduction_band_bottom_percent": {"C 2p": 80, "O 2p": 6, "H 1s": 5, "N 2p": 1, "the rest": 9}, "shares_of_the_highest_filled_state_percent": {"C 2p": 73, "O 2p": 24, "H 1s": 1, "N 2p": 1, "the rest": 1}, "shares_of_the_lowest_empty_state_percent": {"C 2p": 79, "H 1s": 5, "O 2p": 5, "N 2p": 1, "the rest": 10}}, "structure": {"cell": {"a": 6.81, "b": 9.181, "c": 9.68, "alpha": 78.93, "beta": 89.15, "gamma": 75.39}, "sites": [["C", "2i", 0.0633, 0.1395, 0.2889], ["C", "2i", 0.093, 0.5519, 0.8344], ["C", "2i", 0.0914, 0.7924, 0.1501], ["C", "2i", 0.1156, 0.3877, 0.1833], ["C", "2i", 0.1449, 0.799, 0.733], ["C", "2i", 0.1506, 0.9762, 0.3613], ["C", "2i", 0.1946, 0.2344, 0.2459], ["C", "2i", 0.2245, 0.645, 0.7931], ["C", "2i", 0.257, 0.8787, 0.1418], ["C", "2i", 0.2915, 0.3997, 0.5099], ["C", "2i", 0.3923, 0.2437, 0.5913], ["C", "2i", 0.4453, 0.8011, 0.0719], ["H", "2i", 0.0538, 0.1401, 0.8204], ["H", "2i", 0.0337, 0.9124, 0.3799], ["H", "2i", 0.0702, 0.7638, 0.0477], ["H", "2i", 0.1518, 0.4321, 0.8826], ["H", "2i", 0.1443, 0.3986, 0.4691], ["H", "2i", 0.1973, 0.9953, 0.0811], ["H", "2i", 0.1346, 0.6855, 0.2278], ["H", "2i", 0.2199, 0.4582, 0.1492], ["H", "2i", 0.2202, 0.9749, 0.4629], ["H", "2i", 0.246, 0.8727, 0.7018], ["H", "2i", 0.3854, 0.4321, 0.4228], ["H", "2i", 0.3875, 0.6003, 0.8087], ["H", "2i", 0.2739, 0.4843, 0.5776], ["H", "2i", 0.4121, 0.8065, 0.9611], ["H", "2i", 0.4322, 0.068, 0.2824], ["H", "2i", 0.5017, 0.3197, 0.8778], ["H", "2i", 0.432, 0.1432, 0.9206], ["O", "2i", 0.3199, 0.1346, 0.6156], ["O", "2i", 0.3982, 0.1816, 0.2669], ["O", "2i", 0.4184, 0.7588, 0.3636], ["N", "2i", 0.3175, 0.9063, 0.2784]], "relaxed_in": "r²SCAN+rVV10", "starting_structure": "a measured one from the Crystallography Open Database"}, "ground_state": {"method": "r²SCAN+rVV10", "program": "our DFT code", "energy_above_hull_meV_per_atom": 190, "magnetic_order": "none"}, "notes_on_the_results": {"notes": ["What a shell has below the lowest energy that is counted, as in the 2s bands of N, O and F, is left out, so its count can be short. That limit may run through a band here, so the marks and centres of N 2p may depend on it.", "The remaining notes are on the crystal's structure and ground state.", "Its volume ends 10% smaller than in the measured structure from which it began. The calculation leaves out thermal and zero-point expansion."]}, "run_times": {"this_property": ["Our DFT code, r²SCAN+rVV10 single point with density of states (66 atoms, 36 k-points, 378-point k-mesh for the density of states): 4.0 min on 16 vCPUs (Intel Xeon)."]}}